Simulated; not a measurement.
{"series": "on hydroxylated rutile SnO₂(110), with 4.7 terminal OH and 4.7 bridging OH per nm²: first GaL₃ binds at O–H and loses L as HL; and in this step H₂O replaces the grafted group's L with OH, releasing HL", "what_changes": "the ligand L", "about": "These values are gathered from the members' own records, and the series may have further members that aren't given here. A pair of members is compared in the methods that have both. The methods disagree on it if two put it in opposite orders, each by more than any stated margin, and it's otherwise too close to tell if one is within that margin. Signs are counted likewise. A percentage is null where the mean size is within the margin. Agreement between methods doesn't show that they're right.", "quantities": [{"quantity": "the barrier from the lowest earlier minimum on the surface to the saddle, in eV", "methods_and_checks": ["Plane-wave PAW DFT on slabs in the DFT code, with no zero-point terms. A learned potential proposed the structures, r²SCAN+rVV10 converged them, and any other method is a single point on those. This sort of step missed our check against measurements. Against 4 measured apparent activation energies, of silanes with silica's OH and of water with Al–CH₃, with zero-point terms added, r²SCAN+rVV10 was off by 0.27 eV on average (31% of their mean size), and too low in 2. On the same structures the error was 0.26 eV (30%) in HSE06-D3(BJ), 0.28 eV (33%) in rev-vdW-DF2, 0.48 eV (56%) in RPBE. Of 5 differences over 0.3 eV between those cases, r²SCAN+rVV10 had the right sign in 3, and was off by 0.45 eV (55%) on average. One reference was measured in supercritical CO₂, and one is our slope through two measured rates. No barrier of a metal precursor, or on a nitride, was checked. As a rough test of energies, one molecule's ligand exchanges in r²SCAN+rVV10 released this share of a whole cycle's measured heat, which includes the film's condensation: 72% for Al₂O₃. RPBE has no dispersion term, so can put a state that dispersion binds, as it does a large adsorbed molecule, far too high. The methods' agreement is therefore also counted without it."], "members": [{"member": "Cl", "r²SCAN+rVV10": 0.94, "HSE06-D3(BJ)": 1.05, "rev-vdW-DF2": 0.91, "RPBE": 0.96}, {"member": "Et", "r²SCAN+rVV10": 1.24, "HSE06-D3(BJ)": 1.31, "rev-vdW-DF2": 1.28, "RPBE": 1.39}, {"member": "Me", "r²SCAN+rVV10": 1.28, "HSE06-D3(BJ)": 1.37, "rev-vdW-DF2": 1.25, "RPBE": 1.3, "ωB97M-V": 1.44}, {"member": "NMe₂", "note": "Its own record lists a doubt. It counts from a metastable form of the surface, which other members may not. Its largest rise ends at a product far above its lowest.", "HSE06-D3(BJ)": 0.46, "rev-vdW-DF2": 0.37, "RPBE": 0.52}]}, {"quantity": "the largest rise on the whole way from the reactants to the products, any desorption included, in eV", "methods_and_checks": ["Plane-wave PAW DFT on slabs in the DFT code, with no zero-point terms. A learned potential proposed the structures, r²SCAN+rVV10 converged them, and any other method is a single point on those. This sort of step missed our check against measurements. Against 4 measured apparent activation energies, of silanes with silica's OH and of water with Al–CH₃, with zero-point terms added, r²SCAN+rVV10 was off by 0.27 eV on average (31% of their mean size), and too low in 2. On the same structures the error was 0.26 eV (30%) in HSE06-D3(BJ), 0.28 eV (33%) in rev-vdW-DF2, 0.48 eV (56%) in RPBE. Of 5 differences over 0.3 eV between those cases, r²SCAN+rVV10 had the right sign in 3, and was off by 0.45 eV (55%) on average. One reference was measured in supercritical CO₂, and one is our slope through two measured rates. No barrier of a metal precursor, or on a nitride, was checked. As a rough test of energies, one molecule's ligand exchanges in r²SCAN+rVV10 released this share of a whole cycle's measured heat, which includes the film's condensation: 72% for Al₂O₃. RPBE has no dispersion term, so can put a state that dispersion binds, as it does a large adsorbed molecule, far too high. The methods' agreement is therefore also counted without it."], "members": [{"member": "Cl", "r²SCAN+rVV10": 1.19, "HSE06-D3(BJ)": 1.23, "rev-vdW-DF2": 1.1, "RPBE": 0.96}, {"member": "Et", "r²SCAN+rVV10": 1.24, "HSE06-D3(BJ)": 1.31, "rev-vdW-DF2": 1.28, "RPBE": 1.39}, {"member": "Me", "r²SCAN+rVV10": 1.28, "HSE06-D3(BJ)": 1.37, "rev-vdW-DF2": 1.25, "RPBE": 1.3, "ωB97M-V": 1.44}, {"member": "NMe₂", "note": "Its own record lists a doubt. It counts from a metastable form of the surface, which other members may not. Its largest rise ends at a product far above its lowest.", "r²SCAN+rVV10": 2.0, "HSE06-D3(BJ)": 1.95, "rev-vdW-DF2": 1.81, "RPBE": 0.9}], "agreement": {"margin": 0.03, "all methods but RPBE": {"on_each_member's_sign": {"agree": 4, "disagree": 0}, "on_each_pair's_order": {"agree": 5, "disagree": 0, "too_close_to_tell": 1}}, "all methods": {"on_each_member's_sign": {"agree": 4, "disagree": 0}, "on_each_pair's_order": {"agree": 2, "disagree": 4}}, "HSE06-D3(BJ) against r²SCAN+rVV10": {"on_each_member's_sign": {"agree": 4, "disagree": 0}, "on_each_pair's_order": {"agree": 6, "disagree": 0}, "mean_difference": 0.0375, "mean_absolute_difference_as_percent_of_the_mean_size": 4.4, "mean_absolute_difference_in_changes_between_members_as_percent_of_their_mean_size": 18.2}, "rev-vdW-DF2 against r²SCAN+rVV10": {"on_each_member's_sign": {"agree": 4, "disagree": 0}, "on_each_pair's_order": {"agree": 5, "disagree": 0, "too_close_to_tell": 1}, "mean_difference": -0.0675, "mean_absolute_difference_as_percent_of_the_mean_size": 6.1, "mean_absolute_difference_in_changes_between_members_as_percent_of_their_mean_size": 30.4}, "RPBE against r²SCAN+rVV10": {"on_each_member's_sign": {"agree": 4, "disagree": 0}, "on_each_pair's_order": {"agree": 2, "disagree": 4}, "mean_difference": -0.29, "mean_absolute_difference_as_percent_of_the_mean_size": 26.3, "mean_absolute_difference_in_changes_between_members_as_percent_of_their_mean_size": 161.9}}}, {"quantity": "the saddle's energy from the gas, in eV", "methods_and_checks": ["Plane-wave PAW DFT on slabs in the DFT code, with no zero-point terms. A learned potential proposed the structures, r²SCAN+rVV10 converged them, and any other method is a single point on those. This sort of step missed our check against measurements. Against 4 measured apparent activation energies, of silanes with silica's OH and of water with Al–CH₃, with zero-point terms added, r²SCAN+rVV10 was off by 0.27 eV on average (31% of their mean size), and too low in 2. On the same structures the error was 0.26 eV (30%) in HSE06-D3(BJ), 0.28 eV (33%) in rev-vdW-DF2, 0.48 eV (56%) in RPBE. Of 5 differences over 0.3 eV between those cases, r²SCAN+rVV10 had the right sign in 3, and was off by 0.45 eV (55%) on average. One reference was measured in supercritical CO₂, and one is our slope through two measured rates. No barrier of a metal precursor, or on a nitride, was checked. As a rough test of energies, one molecule's ligand exchanges in r²SCAN+rVV10 released this share of a whole cycle's measured heat, which includes the film's condensation: 72% for Al₂O₃. RPBE has no dispersion term, so can put a state that dispersion binds, as it does a large adsorbed molecule, far too high. The methods' agreement is therefore also counted without it."], "members": [{"member": "Cl", "r²SCAN+rVV10": 0.14, "HSE06-D3(BJ)": 0.27, "rev-vdW-DF2": 0.19, "RPBE": 0.64}, {"member": "Et", "r²SCAN+rVV10": 0.48, "HSE06-D3(BJ)": 0.58, "rev-vdW-DF2": 0.57, "RPBE": 1.08}, {"member": "Me", "r²SCAN+rVV10": 0.46, "HSE06-D3(BJ)": 0.59, "rev-vdW-DF2": 0.5, "RPBE": 0.97, "ωB97M-V": 0.72}, {"member": "NMe₂", "note": "Its value was withheld."}], "agreement": {"margin": 0.03, "all methods but RPBE": {"on_each_member's_sign": {"agree": 3, "disagree": 0}, "on_each_pair's_order": {"agree": 2, "disagree": 0, "too_close_to_tell": 1}}, "all methods": {"on_each_member's_sign": {"agree": 3, "disagree": 0}, "on_each_pair's_order": {"agree": 2, "disagree": 0, "too_close_to_tell": 1}}, "HSE06-D3(BJ) against r²SCAN+rVV10": {"on_each_member's_sign": {"agree": 3, "disagree": 0}, "on_each_pair's_order": {"agree": 2, "disagree": 0, "too_close_to_tell": 1}, "mean_difference": 0.12, "mean_absolute_difference_as_percent_of_the_mean_size": 33.3, "mean_absolute_difference_in_changes_between_members_as_percent_of_their_mean_size": 8.8}, "rev-vdW-DF2 against r²SCAN+rVV10": {"on_each_member's_sign": {"agree": 3, "disagree": 0}, "on_each_pair's_order": {"agree": 2, "disagree": 0, "too_close_to_tell": 1}, "mean_difference": 0.06, "mean_absolute_difference_as_percent_of_the_mean_size": 16.7, "mean_absolute_difference_in_changes_between_members_as_percent_of_their_mean_size": 14.7}, "RPBE against r²SCAN+rVV10": {"on_each_member's_sign": {"agree": 3, "disagree": 0}, "on_each_pair's_order": {"agree": 2, "disagree": 0, "too_close_to_tell": 1}, "mean_difference": 0.537, "mean_absolute_difference_as_percent_of_the_mean_size": 149.1, "mean_absolute_difference_in_changes_between_members_as_percent_of_their_mean_size": 29.4}}}, {"quantity": "the adsorption energy, in eV", "methods_and_checks": ["Plane-wave PAW DFT on slabs in the DFT code, with no zero-point terms. A learned potential proposed the structures, r²SCAN+rVV10 converged them, and any other method is a single point on those. This sort of step missed our check against measurements. Against 4 measured apparent activation energies, of silanes with silica's OH and of water with Al–CH₃, with zero-point terms added, r²SCAN+rVV10 was off by 0.27 eV on average (31% of their mean size), and too low in 2. On the same structures the error was 0.26 eV (30%) in HSE06-D3(BJ), 0.28 eV (33%) in rev-vdW-DF2, 0.48 eV (56%) in RPBE. Of 5 differences over 0.3 eV between those cases, r²SCAN+rVV10 had the right sign in 3, and was off by 0.45 eV (55%) on average. One reference was measured in supercritical CO₂, and one is our slope through two measured rates. No barrier of a metal precursor, or on a nitride, was checked. As a rough test of energies, one molecule's ligand exchanges in r²SCAN+rVV10 released this share of a whole cycle's measured heat, which includes the film's condensation: 72% for Al₂O₃. RPBE has no dispersion term, so can put a state that dispersion binds, as it does a large adsorbed molecule, far too high. The methods' agreement is therefore also counted without it."], "members": [{"member": "Cl", "r²SCAN+rVV10": -0.8, "HSE06-D3(BJ)": -0.78, "rev-vdW-DF2": -0.72, "RPBE": -0.32}, {"member": "Et", "r²SCAN+rVV10": -0.77, "HSE06-D3(BJ)": -0.73, "rev-vdW-DF2": -0.71, "RPBE": -0.31}, {"member": "Me", "note": "In its adsorbed state a bond of the surface's own has already changed.", "r²SCAN+rVV10": -0.82, "HSE06-D3(BJ)": -0.78, "rev-vdW-DF2": -0.75, "RPBE": -0.33, "ωB97M-V": -0.72}, {"member": "NMe₂", "note": "Its value was withheld."}], "agreement": {"margin": 0.03, "all methods but RPBE": {"on_each_member's_sign": {"agree": 3, "disagree": 0}, "on_each_pair's_order": {"agree": 1, "disagree": 0, "too_close_to_tell": 2}}, "all methods": {"on_each_member's_sign": {"agree": 3, "disagree": 0}, "on_each_pair's_order": {"agree": 0, "disagree": 0, "too_close_to_tell": 3}}, "HSE06-D3(BJ) against r²SCAN+rVV10": {"on_each_member's_sign": {"agree": 3, "disagree": 0}, "on_each_pair's_order": {"agree": 1, "disagree": 0, "too_close_to_tell": 2}, "mean_difference": 0.0333, "mean_absolute_difference_as_percent_of_the_mean_size": 4.2, "mean_absolute_difference_in_changes_between_members_as_percent_of_their_mean_size": 40.0}, "rev-vdW-DF2 against r²SCAN+rVV10": {"on_each_member's_sign": {"agree": 3, "disagree": 0}, "on_each_pair's_order": {"agree": 1, "disagree": 0, "too_close_to_tell": 2}, "mean_difference": 0.07, "mean_absolute_difference_as_percent_of_the_mean_size": 8.8, "mean_absolute_difference_in_changes_between_members_as_percent_of_their_mean_size": 40.0}, "RPBE against r²SCAN+rVV10": {"on_each_member's_sign": {"agree": 3, "disagree": 0}, "on_each_pair's_order": {"agree": 0, "disagree": 0, "too_close_to_tell": 3}, "mean_difference": 0.477, "mean_absolute_difference_as_percent_of_the_mean_size": 59.8, "mean_absolute_difference_in_changes_between_members_as_percent_of_their_mean_size": 60.0}}}, {"quantity": "the reaction energy, in eV", "methods_and_checks": ["Plane-wave PAW DFT on slabs in the DFT code, with no zero-point terms. A learned potential proposed the structures, r²SCAN+rVV10 converged them, and any other method is a single point on those. This sort of step missed our check against measurements. Against 4 measured apparent activation energies, of silanes with silica's OH and of water with Al–CH₃, with zero-point terms added, r²SCAN+rVV10 was off by 0.27 eV on average (31% of their mean size), and too low in 2. On the same structures the error was 0.26 eV (30%) in HSE06-D3(BJ), 0.28 eV (33%) in rev-vdW-DF2, 0.48 eV (56%) in RPBE. Of 5 differences over 0.3 eV between those cases, r²SCAN+rVV10 had the right sign in 3, and was off by 0.45 eV (55%) on average. One reference was measured in supercritical CO₂, and one is our slope through two measured rates. No barrier of a metal precursor, or on a nitride, was checked. As a rough test of energies, one molecule's ligand exchanges in r²SCAN+rVV10 released this share of a whole cycle's measured heat, which includes the film's condensation: 72% for Al₂O₃. RPBE has no dispersion term, so can put a state that dispersion binds, as it does a large adsorbed molecule, far too high. The methods' agreement is therefore also counted without it."], "members": [{"member": "Cl", "r²SCAN+rVV10": 0.27, "HSE06-D3(BJ)": 0.33, "rev-vdW-DF2": 0.24, "RPBE": 0.28}, {"member": "Et", "r²SCAN+rVV10": -1.41, "HSE06-D3(BJ)": -1.31, "rev-vdW-DF2": -1.32, "RPBE": -1.48}, {"member": "Me", "r²SCAN+rVV10": -1.37, "HSE06-D3(BJ)": -1.27, "rev-vdW-DF2": -1.29, "RPBE": -1.25, "ωB97M-V": -1.2}, {"member": "NMe₂", "note": "Its value was withheld."}], "agreement": {"margin": 0.03, "all methods but RPBE": {"on_each_member's_sign": {"agree": 3, "disagree": 0}, "on_each_pair's_order": {"agree": 2, "disagree": 0, "too_close_to_tell": 1}}, "all methods": {"on_each_member's_sign": {"agree": 3, "disagree": 0}, "on_each_pair's_order": {"agree": 2, "disagree": 0, "too_close_to_tell": 1}}, "HSE06-D3(BJ) against r²SCAN+rVV10": {"on_each_member's_sign": {"agree": 3, "disagree": 0}, "on_each_pair's_order": {"agree": 3, "disagree": 0}, "mean_difference": 0.0867, "mean_absolute_difference_as_percent_of_the_mean_size": 8.5, "mean_absolute_difference_in_changes_between_members_as_percent_of_their_mean_size": 2.4}, "rev-vdW-DF2 against r²SCAN+rVV10": {"on_each_member's_sign": {"agree": 3, "disagree": 0}, "on_each_pair's_order": {"agree": 2, "disagree": 0, "too_close_to_tell": 1}, "mean_difference": 0.0467, "mean_absolute_difference_as_percent_of_the_mean_size": 6.6, "mean_absolute_difference_in_changes_between_members_as_percent_of_their_mean_size": 7.1}, "RPBE against r²SCAN+rVV10": {"on_each_member's_sign": {"agree": 3, "disagree": 0}, "on_each_pair's_order": {"agree": 3, "disagree": 0}, "mean_difference": 0.02, "mean_absolute_difference_as_percent_of_the_mean_size": 6.6, "mean_absolute_difference_in_changes_between_members_as_percent_of_their_mean_size": 11.3}}}]}